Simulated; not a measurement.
{"formula": "Ni15RhGe4", "space_group": "P4/mmm", "property": "orbital make-up of the electronic states", "method": {"name": "r²SCAN, with Löwdin's projections of the states", "program": "our DFT code", "known_error": "In our tests on 61 crystals, our DFT code and VASP agreed within 0.05 eV on a centre and 1 point on a share nine times in ten, but another choice of orbitals often changes a share by 10 to 60% of itself, and typically moves a centre by 0.1 eV, or by 0.3 for an early metal's d and 0.7 for a metal's p."}, "notes": ["Our DFT code projects the states on free atoms' orbitals, made orthogonal by Löwdin's method, and our own script averages over energy, so counts and shares are approximate.", "A shell's centre is the mean energy of the middle 80% of its filled states, over all its element's atoms, and its marks are the means around their 10% and 90% points. Its count includes its share of the bonds, so a formally empty shell has one too.", "Energies are from the Fermi level, and states are counted down to −12 eV, or −17 for Ge 4s and Ge 4p. A shell may have gaps between its marks, so its centre is a mean and needn't be a level. Weight in a distant band can pull a mark far out, and the centre too.", "Densities of states are of both spins, and are converged to about 5%, except beside narrow peaks and in dips. Those at the Fermi level are averaged over about 0.1 eV, so beside a steep edge they take in its tail.", "The rest of the states lies in shells that aren't named, such as most elements' outer s, or in no orbital, as between the atoms. Most metals' empty p shells aren't projected on, so their neighbours' counts and shares take in part of that weight.", "The remaining notes are on the crystal's structure and ground state.", "r²SCAN can give a metal moments that are too large, or that the real one lacks, and can choose the wrong order."], "caution": "The crystal's structure or ground state is in some doubt; see the notes after the results.", "values": {"filled_shells": {"Ni 3d": {"electrons_per_atom": 8.8, "centre_eV": -2.13, "lower_mark_eV": -4.2, "upper_mark_eV": -0.7}, "Rh 4d": {"electrons_per_atom": 8.3, "centre_eV": -3.32, "lower_mark_eV": -5.4, "upper_mark_eV": -0.7}, "Ge 4s": {"electrons_per_atom": 1.5, "centre_eV": -9.9, "lower_mark_eV": -11.8, "upper_mark_eV": -3.6}, "Ge 4p": {"electrons_per_atom": 3.1, "centre_eV": -4.99, "lower_mark_eV": -7.4, "upper_mark_eV": -2.2}}, "states_at_the_fermi_level_per_eV_per_atom": 0.68, "mean_states_per_eV_per_atom_in_ranges_from_the_fermi_level": {"−1.5 to 0 eV": 1.81, "−0.3 to 0 eV": 0.85, "0 to 0.3 eV": 0.63, "0 to 1.5 eV": 0.52}, "shares_at_the_fermi_level_percent": {"Ni 3d": 86, "Rh 4d": 6, "Ge 4p": 4, "Ge 4s": 1, "the rest": 4}, "states_at_the_fermi_level_per_eV_per_atom_of_its_element": {"Ni 3d": 0.78, "Rh 4d": 0.85, "Ge 4s": 0.025, "Ge 4p": 0.13}}, "structure": {"cell": {"a": 3.549, "c": 17.701}, "sites": [["Ni", "1a", 0, 0, 0], ["Ni", "2e", 0, 0.5, 0.5], ["Ni", "2g", 0, 0, 0.2021], ["Ni", "2g", 0, 0, 0.4006], ["Ni", "4i", 0, 0.5, 0.102], ["Ni", "4i", 0, 0.5, 0.3012], ["Rh", "1c", 0.5, 0.5, 0], ["Ge", "2h", 0.5, 0.5, 0.2023], ["Ge", "2h", 0.5, 0.5, 0.4006]], "relaxed_in": "r²SCAN", "starting_structure": "a calculated one from the Alexandria database"}, "ground_state": {"method": "r²SCAN", "program": "our DFT code", "energy_above_hull_meV_per_atom": 38, "magnetic_order": "ferromagnetic", "kind_of_order_is_decided_in_this_method": false}, "notes_on_the_results": {"notes": ["Within 1.5 eV of the Fermi level the density of states, per eV and atom and averaged over about 0.1 eV, is highest (2.98) at −1.25 eV. Within 1.5 eV of the Fermi level it is lowest (0.31) at the upper end of that range.", "The remaining notes are on the crystal's structure and ground state.", "The magnetic order is undecided, since the lowest states are too close to rank with confidence.", "The ground state leaves out spin–orbit coupling, which is strong on Rh, and can change or remove the moments, and with them the order and any gap."]}, "run_times": {"this_property": ["Our DFT code, r²SCAN single point with density of states (20 atoms, 300 k-points, 1,444-point k-mesh for the density of states, spin-polarised): 89 s on 16 vCPUs (AMD EPYC)."]}}